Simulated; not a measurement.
{"formula": "Nb3Sb2Te5", "space_group": "I-43m", "property": "point defect", "of": {"defect": "Te vacancy", "site": ["Te", "8c", 0.3368, 0.3368, 0.3368]}, "method": {"name": "DD-RSH-CAM supercell at one k-point, with the atoms held where r²SCAN left them after a search in PBEsol, and corrected for its size", "program": "VASP 6.6.1, with our DFT code for the band gap and the permittivities, and pydefect 0.10.1 for the correction", "known_error": "Seven anion vacancies' levels were 0.2 eV from measured ones on average."}, "caution": "Some of these results are doubtful; see the notes after them.", "values": {"host_band_gap_eV": 1.1, "stable_charges": [2, 1, 0, -1, -2, -3], "transition_levels": [{"charges": "+2/+1", "above_valence_band_eV": 0.09, "below_conduction_band_eV": 1.01}, {"charges": "+1/0", "above_valence_band_eV": 0.45, "below_conduction_band_eV": 0.64}, {"charges": "0/-1", "above_valence_band_eV": 0.82, "below_conduction_band_eV": 0.28}, {"charges": "-1/-2", "above_valence_band_eV": 0.92, "below_conduction_band_eV": 0.18}, {"charges": "-2/-3", "above_valence_band_eV": 1.03, "below_conduction_band_eV": 0.07}]}, "structure": {"cell": {"a": 9.892}, "sites": [["Nb", "12e", 0.3429, 0, 0], ["Sb", "8c", 0.1659, 0.1659, 0.1659], ["Te", "8c", 0.3368, 0.3368, 0.3368], ["Te", "12d", 0.25, 0.5, 0]], "relaxed_in": "r²SCAN", "starting_structure": "a calculated one from the Materials Project"}, "ground_state": {"method": "r²SCAN", "program": "our DFT code", "energy_above_hull_meV_per_atom": 6, "magnetic_order": "none"}, "notes_on_the_results": {"notes": ["Charges from +2 to −4 were calculated, in a supercell of 60 atoms whose images lie 9.9 Å apart. There, at one mean-value k-point, away from Γ, VASP relaxed 21 defect structures with PBEsol, and then, with r²SCAN, the best at each charge that the defect held. A relaxation stops, often at its first step in the second functional, once it is predicted to gain under 4 meV more in the first or 8 meV in the second, and that gain is counted. One that runs out of steps may have up to 50 meV left. The size correction (after Kumagai and Oba) uses a static permittivity of 24. Of two sites it is on the one that is lowest at a charge of 0, by 0.39 eV in PBEsol. Its other charges were started only there, and on another site its levels may differ.", "VASP then ran DD-RSH-CAM on seven of the defect's structures and on the perfect cell, with the atoms held. Those are the states that were stable in r²SCAN or might become so, and the hybrid hasn't tested any other charge. The valence-band top is the perfect cell's highest level, moved by r²SCAN's step from its k-point to the true top, and the gap of 1.1 eV is DD-RSH-CAM's by our DFT code. These values leave out spin–orbit coupling, which narrows the ground state's gap by 0.08 eV. DD-RSH-CAM's share of exact exchange falls from 100% at short range to 5% at long range, which is the inverse of the crystal's electronic permittivity, and is half way between at 0.4 Å. Where a band edge is made of d levels whose shell isn't full, DD-RSH-CAM's gap can be far too wide: by 1 to 3 eV in the monoxides from MnO to NiO (Liu et al., 2020, J. Phys.: Condens. Matter 32, 015502). In our tests it is 0.7 eV too wide in TiO₂, whose shell is empty, and in LiCoO₂, whose cobalt has no moment, it is 6.5 eV where HSE06 gives 4.2.", "As the Fermi level rises through the gap, the defect's charge goes from +2 to +1, then 0, then −1, then −2, then −3. (+2/+1) lies 0.09 eV above the valence-band top and 1.01 eV below the conduction-band bottom. (+1/0) lies 0.45 eV above the valence-band top and 0.64 eV below the conduction-band bottom. (0/−1) lies 0.82 eV above the valence-band top and 0.28 eV below the conduction-band bottom. (−1/−2) lies 0.92 eV above the valence-band top and 0.18 eV below the conduction-band bottom. (−2/−3) lies 1.03 eV above the valence-band top and 0.07 eV below the conduction-band bottom.", "Counting from the valence-band top, the study from r²SCAN's energies, in HSE06's gap of 1.2 eV, has (+2/+1) at 0.22 eV; (+1/0) at 0.57 eV; (0/−1) at 0.86 eV; (−1/−2) at 1.02 eV; (−2/−3) at 1.23 eV. That puts (+2/+1) 1.03 eV, (+1/0) 0.68 eV, (0/−1) 0.39 eV, (−1/−2) 0.23 eV and (−2/−3) 0.02 eV below HSE06's conduction-band bottom.", "At a charge of 0, its 3 nearest Nb (at first 2.89 Å away) move about 0.05 Å outwards, and its 4 nearest Sb (at first 2.93 to 3.26 Å away) move by up to 0.2 Å outwards and 0.1 Å inwards. At a charge of −1, with one unpaired electron and 62% of the atoms' spin on one Sb and three Nb, its 3 nearest Nb (at first 2.89 Å away) move about 0.05 Å outwards, and its 4 nearest Sb (at first 2.93 to 3.26 Å away) move about 0.1 Å inwards. At a charge of +1, with one unpaired electron and 71% of the atoms' spin on three Nb, its 3 nearest Nb (at first 2.89 Å away) move about 0.05 Å outwards, and its 4 nearest Sb (at first 2.93 to 3.26 Å away) move by up to 0.2 Å outwards and 0.1 Å inwards. At a charge of −2, its 3 nearest Nb (at first 2.89 Å away) move about 0.05 Å outwards, and its 4 nearest Sb (at first 2.93 to 3.26 Å away) move by 0.1 to 0.3 Å inwards. At a charge of +2, its 3 nearest Nb (at first 2.89 Å away) move about 0.05 Å outwards, and its 4 nearest Sb (at first 2.93 to 3.26 Å away) move by up to 0.2 Å outwards and 0.1 Å inwards.", "That near the valence-band top, and at so high a charge, (+2/+1) may not lie in the gap at all, given the error of the correction for the cell's size. That near the conduction-band bottom, and at so high a charge, (−1/−2) and (−2/−3) may not lie in the gap at all, given the error of the correction for the cell's size.", "The charges −1 and −2 are stable by 0.05 eV at most, which is within this method's error, so they may not all be stable.", "The remaining notes are on the crystal's structure and ground state.", "Without spin–orbit coupling, a narrow gap in r²SCAN of a compound of Sb, Te, Hg or Tl can be too wide as well as too narrow."]}, "run_times": {"this_property": ["Our DFT code, r²SCAN DFPT permittivity and Born charges with their ground state (20 atoms, 4×4×4 k-mesh, further k-points of its own for the field's response): 1.7 min on 16 vCPUs (AMD EPYC).", "Our DFT code, RPA@r²SCAN dielectric matrix at one q-point with its ground state (20 atoms, 1 k-point, 2,019 empty bands, 150 eV screening cutoff): 67 s on 16 vCPUs (AMD EPYC).", "Our DFT code, DD-RSH-CAM single point (20 atoms, 32 k-points): 2.7 min on 16 vCPUs (AMD EPYC).", "Our DFT code, DD-RSH-CAM's screened stand-in single point with band energies (20 atoms, 32 k-points, bands at 4 k-points): 6.0 min on 16 vCPUs (AMD EPYC).", "Our DFT code, HSE06 single point with band energies (20 atoms, 32 k-points, bands at 4 k-points): 3.6 min on 16 vCPUs (AMD EPYC).", "Our DFT code, r²SCAN single point with band energies (20 atoms, 4×4×4 k-mesh, bands at 4 k-points): 28 s on 4 vCPUs (AMD EPYC).", "Our DFT code, r²SCAN DFPT Γ-point phonons, permittivity and Born charges with their ground state (20 atoms, 4×4×4 k-mesh, further k-points of its own for the field's response): 3.5 min on 16 vCPUs (AMD EPYC).", "pydefect, finite-size charge corrections, 29 runs: 2 to 3 s each on 4 vCPUs, summing to 68 s.", "Its runs, timed or not, include those on the perfect crystal, and the semilocal search for the defect's structures."]}}